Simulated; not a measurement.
{"formula": "Rh3IrGe4", "space_group": "Pm", "property": "surface energy and work function", "of": {"face": "(0 0 1)", "terminations": ["Ge, with Rh at 0.88 Å and Ir at 1.45 Å beneath it as cut", "Ge, with Rh at 0.87 Å, Rh at 1.44 Å, Ge at 2.30 Å, Ge at 3.18 Å and Ir at 4.06 Å beneath it as cut"]}, "method": {"name": "r²SCAN on a slab", "program": "dft", "known_error": "In our r²SCAN tests, work functions were 0.2 eV too low on average and up to 0.7 (37 faces of 16 crystals), and five elements' mean surface energies within 21% of measurement; compounds' are untested."}, "notes": ["The surface stress is rough: in our test on one face of a metal, it went from 0.8 to 1.9 N/m with the mesh and the thickness.", "The cut breaks 15.7 Rh–Ge (2.48 to 2.54 Å), 10.5 Rh–Rh (3.12 Å) and 5.2 Ir–Ge (2.55 Å) bonds per nm², for the two new faces together.", "The slab's two sides differ, so its energy and stress are their means, and any pair of numbers is in the order of the terminations.", "The slab is bare and stoichiometric. A learned potential (PET-OMat) chose its cut and starting positions, from which r²SCAN relaxed it, with its middle held. A reconstruction may have been missed, and no other thickness was tried.", "The values leave out spin–orbit coupling."], "values": {"mean_surface_energy_J_per_m2": 1.68, "work_function_eV": [4.63, 4.55], "mean_tensile_surface_stress_averaged_over_directions_N_per_m": -0.7, "outer_atoms_move_out_from_slab_middle_A": [{"Ge": -0.22}, {"Ge": -0.23}]}, "structure": {"cell": {"a": 5.644, "b": 3.379, "c": 6.386, "beta": 90.12}, "sites": [["Rh", "1a", 0, 0, 0], ["Rh", "1a", 0.5004, 0, 0.09], ["Rh", "1b", 0.0086, 0.5, 0.5899], ["Ir", "1b", 0.5091, 0.5, 0.5002], ["Ge", "1a", 0.3123, 0, 0.7279], ["Ge", "1a", 0.8116, 0, 0.3628], ["Ge", "1b", 0.1984, 0.5, 0.2251], ["Ge", "1b", 0.6969, 0.5, 0.8642]], "relaxed_in": "r²SCAN", "starting_structure": "a calculated one from the Open Quantum Materials Database", "slab": {"atoms": 16, "thickness_A": 12.8, "surface_cell": {"a": 3.38, "b": 5.64, "gamma": 90.0}}}, "ground_state": {"method": "r²SCAN", "program": "dft", "energy_above_hull_meV_per_atom": 0, "magnetic_order": "none"}, "notes_on_the_results": {"notes": ["Another cut of this face gives 1.68 J/m², as the mean of its two sides."]}, "run_times": {"this_property": ["The learned potential PET-OMat, first guess at the structure, which DFT may not use (8 atoms): 37 s on 4 vCPUs (AMD EPYC).", "The learned potential PET-OMat, screening and relaxations of candidate slabs, 3 runs (at most 112 atoms): from 59 s (1 face) to 2.7 min (14 faces) on 16 vCPUs, summing to 4.8 min.", "r²SCAN relaxation in a fixed cell, 4 runs (cell with vacuum): from 17 s (16 atoms, 77 k-points, 6 steps) to 62 s (32 atoms, 35 k-points, 5 steps) on 16 vCPUs (AMD EPYC), summing to 2.1 min.", "r²SCAN single point, 7 runs: from 24 s (16 atoms, 160 k-points, cell with vacuum) to 60 s (24 atoms, 112 k-points, cell with vacuum) on 16 vCPUs, summing to 5.5 min.", "Together these used 3.3 vCPU-hours.", "These runs were for 4 cuts of its faces together."]}}